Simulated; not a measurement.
{"formula": "SrAl2Sb2O7", "space_group": "R32", "property": "point defect", "of": {"defect": "interstitial H"}, "method": {"name": "HSE06 supercell at one k-point, with the atoms held where r²SCAN left them after a search in PBEsol, and corrected for its size", "program": "VASP 6.6.1, with our DFT code for the band gap and the permittivities, and pydefect 0.10.1 for the correction", "known_error": "Hydrogen's levels were 0.09 eV from measured ones on average in eight semiconductors, though in wide gaps it came out deep where a shallow state is also seen."}, "notes": ["Charges from +1 to −1 were calculated, in a supercell of 48 atoms whose images lie 9.9 Å apart. There, at one mean-value k-point, away from Γ, VASP relaxed twelve defect structures with PBEsol, and then, with r²SCAN, the best at each charge that the defect held. A relaxation stops, often at its first step in the second functional, once it is predicted to gain under 4 meV more in the first or 8 meV in the second, and that gain is counted. One that runs out of steps may have up to 50 meV left. The size correction (after Kumagai and Oba) uses a static permittivity of 6.0 to 8.8 by axis.", "VASP then ran HSE06 on three of the defect's structures and on the perfect cell, with the atoms held. Those are the states that were stable in r²SCAN or might become so, and the hybrid hasn't tested any other charge. The valence-band top is the perfect cell's highest level, moved by r²SCAN's step from its k-point to the true top, and the gap of 4.4 eV is HSE06's by our DFT code. These values leave out spin–orbit coupling, which hardly changes the ground state's gap.", "Only its likeliest places were calculated, so a lower one may have been missed. Only the nearest neighbours are listed, so longer bonds may be left out.", "The remaining notes are on the crystal's structure and ground state.", "The gap in r²SCAN is typically 20 to 30% too narrow, by our tests."], "caution": "Some of these results are doubtful; see the notes after them.", "structure": {"cell": {"a": 5.36, "c": 23.355}, "sites": [["Sr", "3a", 0, 0, 0], ["Al", "6c", 0, 0, 0.4263], ["Sb", "6c", 0, 0, 0.2214], ["O", "3b", 0, 0, 0.5], ["O", "18f", -0.0002, 0.613, 0.0672]], "relaxed_in": "r²SCAN", "starting_structure": "a calculated one, made by putting other elements into a structure from the Materials Project or the Crystallography Open Database and relaxing it with the learned potential PET-OMat"}, "values": {"host_band_gap_eV": 4.38, "stable_charges": [1, -1], "further_charges_may_be_stable": true, "transition_levels": [{"charges": "+1/-1", "above_valence_band_eV": 3.27, "below_conduction_band_eV": 1.11}]}, "ground_state": {"method": "r²SCAN", "program": "our DFT code", "energy_above_hull_meV_per_atom": 25, "magnetic_order": "none"}, "notes_on_the_results": {"notes": ["As the Fermi level rises through the gap, the defect's charge goes from +1 to −1. (+1/−1) lies 3.27 eV above the valence-band top and 1.11 eV below the conduction-band bottom. It takes more than one electron at once, but there the charge 0 lies 0.00 eV higher, so near that a negative U isn't shown.", "Counting from the valence-band top, the study from r²SCAN's energies, in the same gap, has (+1/−1) at 3.12 eV.", "At a charge of +1, it has 1 O at 1.08 Å. At a charge of −1, it has 2 Sb at 2.05 Å.", "At a charge of +1 at least one starting structure didn't settle, or rearranged the whole cell, and is left out.", "HSE06 often makes so wide a gap too narrow, by a few tenths of an eV or, in the widest, by over 2 eV, so levels may lie further from one edge or both than is given, and one just inside the true gap may be missed."]}, "run_times": {"this_property": ["Our DFT code, r²SCAN single point (12 atoms, 49 k-points): 4 s on 4 vCPUs (AMD EPYC).", "Our DFT code, HSE06 single point (12 atoms, 36 k-points): 21 s on 16 vCPUs (AMD EPYC).", "Our DFT code, r²SCAN single point with band energies (12 atoms, 108 k-points, bands at 4 k-points): 11 s on 4 vCPUs (AMD EPYC).", "Our DFT code, r²SCAN DFPT Γ-point phonons, permittivity and Born charges with their ground state (12 atoms, 49 k-points, further k-points of its own for the field's response): 29 s on 16 vCPUs (AMD EPYC).", "pydefect, finite-size charge corrections, 14 runs: 2 to 3 s each on 4 vCPUs, summing to 30 s.", "Its runs, timed or not, include those on the perfect crystal, and the semilocal search for the defect's structures."]}}